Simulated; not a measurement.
{"film": "NiSi", "face": "NiSi(010)", "precursor": "Ni(acac)2", "co_reactants": ["SiH4", "H2"], "abbreviations": {"Hacac": "acetylacetone (enol), C5H8O2", "acac": "acetylacetonate, C5H7O2"}, "about": "A calculated cycle of thermal atomic layer deposition (ALD), in growth on one face of the film itself, so it says nothing of nucleation on another material. Its values are calculated, and use a measurement only where they say so. The precursor and the process may never have been tried, and volatility wasn't calculated. * marks an adsorbed species, (g) a gas and (s) a solid. Formulas show which atoms are joined, and no multiple bonds.", "caveat": "In rev-vdW-DF2's tests of this slab with Cl, CO and an adatom, a finer k-mesh than the energies' moved an energy of adsorption by up to 0.01 eV (0.9%), a wider cell (where the site was the same) by 0.05 eV (3.9%), and more held layers by 0.03 eV (2.3%), where the percentages are of those energies' mean size. Large adsorbates in the wide cell also shift the top atoms sideways, by up to 0.5 Å, which those tests don't cover. ", "series": ["Thermal ALD on NiSi(010) with SiH4 and then H2, in which the metal's precursor changes", "Thermal ALD on NiSi(010) from Ni(acac)2, in which the co-reactant changes", "Thermal ALD from Ni(acac)2 and SiH4 and then H2, in which the film or its face changes"], "conditions": "Ni(acac)2 at 10 Pa for 2 s, then SiH4 at 100 Pa for 10 s, then H2 at 100 Pa for 10 s, each followed by 5 s in vacuum.", "method": {"slab": "The slab was cut from the crystal at rev-vdW-DF2's lattice (a = 5.156, b = 3.364, c = 5.600 Å), and is 6.7 Å thick, with its lowest 40% of atoms held and Ni and Si outermost. In rev-vdW-DF2 its surface energy is 16% above that of the lowest face that was tried, (111), at chemical potentials midway between those of the film's equilibria with its two neighbouring solids.", "dft": "Plane-wave PAW DFT in our DFT code. Each adsorbed fragment and each step was calculated alone on a slab about 11 to 14 Å wide. Learned potentials proposed poses and paths, and rev-vdW-DF2 gave the structures and the adsorbates' harmonic vibrations. r²SCAN+rVV10, optB88-vdW and RPBE are single points on those. optB88-vdW is close kin to rev-vdW-DF2, so their agreement shows little. RPBE has no dispersion, and can leave a molecule unbound on those structures, which acts as a false barrier to its landing, so its kinetics means little for bulky precursors.", "network": "The steps were listed by rule: the loss of each ligand, the scissions of small fragments, chosen transfers of H and of ligands, and the ways to volatile products. A step outside that list may be faster. A metal complex or silane that any of our cycles doses is taken only in the pose in which it lands, even where a step makes it on the face. Some have a form that is lower by 0.2 to about 2 eV, so such a step can be far too slow. A larger ligand breaks down only by the one or two routes that a rough search with the learned potential PET-MAD found easiest, and takes H in one order. That choice matters: for one Ru precursor, adding other cycles' carbon fragments cut the growth 7 to 600 times, and the precursor's own deposition thousands of times.", "rates": "Harmonic transition-state theory, on the adsorbates' own modes less a saddle's lowest, with those under 50 cm⁻¹ raised to that, and ideal gases with their full entropy. There's no tunnelling, and equivalent paths count once. Diffusion and a molecule's landing in its adsorbed state are assumed to have no barrier. An atom joins or leaves a solid, with no barrier, as a bare adatom. On a flat face a lone one usually lies well above the solid, so the last ligand may leave more easily at a real step or island. A metal atom can also do so with one of the face's O, as at a kink, and in a further run with one halogen. Either can give etching, which may or may not be real. Where DFT's layers of a compound film's own elements, or of Al or Zn, gather into islands, atoms also pass straight between those and the solids, which can speed etching as well as growth, though a step's values are a lone adatom's. Other atoms first have to leave theirs.", "simulation": "Our own mean-field rate equations, with 15 sites a nm² and nothing fitted to measurements, ran from the clean face for up to 100 cycles. Residues can go on building up for thousands, so even a growth that isn't marked as still changing may later fall, or stop. By-products never return, one with a metal, Si or B but no C or H leaves no faster than its vapour pressure in that functional allows (where it isn't also a reactant, and the calculated solids and 100 Pa of O2 can make it up; RPBE's is often many powers of ten above the others', and can give false etching), and the face keeps its structure. In a cycle, residues stay on top and block the face, and a solid that their chemical potentials favour is only noted. The precursor was also run by itself, on the steps that all its cycles on this face share, and once more with its metal's carbides, nitrides, oxides and phosphides free to grow and one atomic layer of the film within reach. Any carbon of its own can also become graphite, with no barrier, in a third such run, and in no other. In those three its own O, and its N except on a nitride, are crowded as its other fragments are. No other solid has a surface of its own, so the model can miss the growth of an oxide that ends a real window. The cycles ended sooner only where they repeated exactly, or were very slow to integrate. Any others are marked as still changing if their deposit varied by over 5% plus 0.005 atoms a nm² in the last 30, unless they swing. A swing's mean can depend on the time steps. The metal and each calculated compound of the film's two elements can grow, with no barrier to nucleation or to mixing, though a bare metal atom reaches a compound only through its pure solid, and one atomic layer of the earlier film can react in each cycle, or in the whole of a reactant's run by itself. Many windows rest on that depth. Si or B that nothing takes up stays adsorbed, so its dose limits itself by assumption. Bare foreign adatoms that are under 1e-20 a site name no solid, unless the face also holds islands of them, or bare carbon chains.", "crowding": "A fragment's binding weakens as in DFT's layers of it, or of one with the same two or more atoms other than H, and steeply beyond the densest, which a small cell can make too sharp for a large ligand. Any other, and NH3, is raised by the layer's spreading pressure times its van der Waals footprint, and if it's volatile by at most its binding. Any attraction in DFT's layers is left out, unless single atoms gather into islands. A gas with a calculated vapour pressure counts as volatile above 1e-4 Pa, a sharp switch that can itself start or stop the growth. Only this cycle's own layers lend their curves, so another cycle on this face may crowd the same fragment differently. A molecule that may lie on top of the layer takes almost no room, so one that evaporates slowly can pile up past a layer. A metal complex's saddle is raised as its reactants are, and any other by the mean of its two sides. There are no hydrogen bonds between unlike species, so NH3 and H2O are hindered too much. In 5678 of our rev-vdW-DF2 calculations of a fragment or a saddle in a layer of another, made after this rule was chosen, the mean rise was 0.52 eV, and 0.80 eV by this rule, whose mean error was 0.50 eV (77% of the rises' mean size). 40% of those layers were of O, CO, Cl or F, and 75% on pure metals. A full layer can jam, since a step's products need their whole size in it, which can give a false lack of growth. Growth can be very sensitive to those sizes: making one residue 7% smaller cut one cycle's a hundredfold, and giving fragments that differ only in H their own sizes, in place of one, moved some onsets by over 200 K, in several functionals alike. The model also assumes that H crowds only H, that bare metal atoms crowd only each other, that a co-reactant's own O, N, halogen, Si, B, Al or Zn species crowd only each other (but for O beside a halide or oxide precursor), and that all the rest crowd each other. In DFT's layers those groups do crowd each other. The assumption stands in for a real layer's defects and for reactions on top of it, so the groups' amounts can add up to more than a real face holds. One further run has a single group. Where a layer was calculated in two cells, and its lone fragment binds more strongly in the wider one than in the narrower, that gain is left out, as is any smaller repulsion."}, "checks_against_measurements": ["This model missed our pass mark against published processes (70% of each outcome right, and temperatures within 50 K, better than guessing their median and 75% in order). So did an earlier version, whose cases guided its changes. It ran at its own doses, on flat faces, and is fitted to no case, but wasn't built blind to any. Growth counted, self-limited or not, at any temperature that the paper tried, unless one foreign solid stayed favoured. The figures are rev-vdW-DF2's. Its new cases are too few for a pass. Of 6 processes that grew the metal, it grew it in 3, but all of those are just old cases with one more dose. In 6 that grew an oxide or a nitride, it grew no metal, but nothing else either. For 7 precursors, its temperatures of decomposition were a mean 219 K from the published ones (42% of the absolute temperature; +162 K with its sign), or 120 K (23%; +40 K) if their carbon can become graphite, against 85 K for guessing their median. Many of the published ones are only upper bounds, and one is disputed. On the old cases, which are no test of the changes, it grew the metal in 19 of the 24 that did (RPBE in 4, and rev-vdW-DF2 in 2 if every adsorbate crowds every other), and wrongly in 3 of the 11 that didn't. It was off by 78 K (16%; +58 K) in 18 lowest reported temperatures of growth, against 47 K for guessing, and by 267 K (50%; +255 K) in 8 of decomposition, or 126 K (24%; +37 K) with graphite, against 86 K. Temperatures outside 50 to 650 °C count as those ends, and without graphite 9 of the 15 precursors didn't decompose below 650 °C. Most of the processes that grew the metal burn the ligands of Ru, Rh or Ir, and none confirms the model's growth from a chloride, or of a silicide or an aluminide.", "The model also missed our pass mark on published processes for Co, Cu, Ni, Pt, W and four nitrides, with no silicide or aluminide among them. They were listed beforehand, but the model was then changed after runs on closely related cycles, and a few weren't calculated. In rev-vdW-DF2 it grew the metal in 13 of 15 that did (7 if every adsorbate crowds every other, and 4 in RPBE), though two of those were only a Cu precursor's own decomposition. The count stayed at 13 until more of nitrogen's steps were added, which made it 14, but that came after these results had been seen, so the gain is no test. It grew the metal in just 2 of 12 more that had been set aside as poorer tests. It grew a conducting nitride in 2 of 10 that did, and only from 450 °C. Of 28 that gave an oxide, another nitride or nothing, it wrongly grew the conductor in 11 (4 with that crowding), and nothing in 14. With O₂ or O₃ as the only co-reactant, all 12 processes of Co, Cu, Ni and W really gave oxides, but it gave the metal in 7. It was off by a mean 122 K (23% of the absolute temperature; +89 K with its sign) in 11 lowest reported temperatures of growth, most of all on the nitrides, against 79 K for guessing their median. In 11 temperatures of decomposition, many only bounds and none on Cu or Ni, it was off by 264 K (51%; +264 K), or 135 K (26%; +84 K) with graphite, against 66 K. Those figures count as 650 °C the 2 that didn't grow below that, and the 7 that didn't decompose (1 with graphite).", "Against the tabulated enthalpies of 26 whole reactions of 12 precursors (halides, carbonyls and RuO₄), for each molecule of precursor, the mean absolute error was 1.57 eV (47% of the mean size) in rev-vdW-DF2, 1.59 (47%) in r²SCAN+rVV10, 1.94 (57%) in optB88-vdW and 1.76 (52%) in RPBE. Every one was too far uphill in every method, so the methods' spread doesn't show this error. VASP repeated three of them in all but RPBE, and was a further 0.05 to 0.36 eV uphill (2% to 13% of the error). In rev-vdW-DF2, 93 differences between them of over 0.3 eV (5.1 on average) were 15% off, and 95% had the right sign. So rev-vdW-DF2 missed our pass mark (0.5 eV and 15%). For 3 that burn two precursors' ligands, the mean absolute error was 5.53 eV (8.9% of the mean size) in rev-vdW-DF2, 4.46 (7.1%) in r²SCAN+rVV10, 5.67 (9.1%) in optB88-vdW and 4.88 (7.8%) in RPBE. So rev-vdW-DF2 missed our pass mark (the same).", "Against 15 barriers of small molecules on Ru, Rh, Ir and NiAl, derived from measurements (three are those of functionals that match molecular beams, one of them RPBE), the mean absolute error was 0.41 eV (46% of the mean size) in rev-vdW-DF2, 0.50 (55%) in r²SCAN+rVV10, 0.35 (39%) in optB88-vdW and 0.16 (18%) in RPBE. On average rev-vdW-DF2 put the 7 from the gas 0.56 eV (77%) too low, the 5 splittings on the surface 0.29 eV (31%) too low and the 3 recombinations 0.28 eV (22%) too high. In rev-vdW-DF2, 29 differences between them of over 0.2 eV (0.87 on average) were 58% off, and 86% had the right sign. So rev-vdW-DF2 missed our pass mark (0.2 eV and 25%, with differences under 50% off and 85% right in sign). RPBE met it. Trends between faces are barely tested. No measured case had a halogen, a precursor or a large ligand, or was on Mo or a silicide.", "Against 9 binding energies of H, O and small molecules on Ru, Rh and Ir, derived from measurements, the mean absolute error was 0.33 eV (29% of the mean size) in rev-vdW-DF2, 0.49 (43%) in r²SCAN+rVV10, 0.33 (29%) in optB88-vdW and 0.29 (25%) in RPBE. In rev-vdW-DF2, all of them were too strong. RPBE's error is mostly that of NH₃ and two alkanes, which it binds too weakly or not at all. In rev-vdW-DF2, 7 differences between them of over 0.2 eV (0.61 on average) were 25% off, and 100% had the right sign. So rev-vdW-DF2 missed our pass mark (0.2 eV and 25%, with differences under 50% off and 85% right in sign). Trends between faces are barely tested. No measured case had a halogen, a precursor or a large ligand, or was on Mo or a compound."], "this_network": {"fragments": 64, "steps": {"with a saddle": 86, "with no saddle on their lowest proposed path": 2, "with an estimated top": 3}, "layers": 15}, "how_steps_are_given": "Each functional's list is the reaction energy and the barrier (electronic, in eV), and log10 of the rate constant per second at 200, 300 and 400 °C. All are for the bare face, and count from reactants that lie apart, so crowding changes them. A rate is the constant times each reactant's coverage, and a landing's is for one site at its dose's pressure. The bonds and the prefactor are rev-vdW-DF2's, and the prefactor goes with the electronic barrier at 300 °C. The lists of fastest steps rank only scissions, chosen transfers and desorption, and not additions or most other reverse steps, which may be faster.", "cycle": {"simulation": "rev-vdW-DF2's at 400 °C", "outcome": "self-limited growth, off the film's composition, with solid SiO2 favoured", "its last cycle's balance for each Ni atom, to two figures, without traces but with side reactions, which an endless supply of gas can make huge": "Ni(acac)2(g) + 2 SiH4(g) → NiSi2(s) + 0.16 CH2CHCHCCH2(g) + 1.1 CH2CCHCCH(g) + 0.89 C2H4(g) + 0.89 C2H2(g) + 0.3 CO(g) + 2 H2(g) + 3.7 H2O(g)", "doubt": "For its gases to leave at 400 °C, the model's crowding has to weaken their binding: CH2CCHCCH's by at least 1.5 eV. On a real face they may stay, or react in another way.", "route": "One closed route along that cycle's net flows, for one unit of NiSi2. Others run beside it, so its net reaction needn't be the balance. On balance this route takes up no H2.", "net": {"reaction": "Ni(acac)2(g) + 2 SiH4(g) → NiSi2(s) + 2 CH2CCHCCH(g) + 3 H2(g) + 4 H2O(g)", "electronic energy, and free energy at 200, 300 and 400 °C with each gas at 1 bar, in eV": {"rev-vdW-DF2": [6.14, 1.33, 0.4, -0.53], "r²SCAN+rVV10": [6.83, 2.01, 1.08, 0.15], "optB88-vdW": [6.57, 1.75, 0.83, -0.11], "RPBE": [5.48, 0.67, -0.26, -1.19]}, "agreement": "The functionals disagree on the sign at 300 °C, where they differ by up to 1.34 eV, or 209% of its mean size.", "by_other_methods": {"about": "Enthalpy at 298 K, partly from measurement. The gases and the solid's free atoms are in each method, in Gaussians, with rev-vdW-DF2's vibrations. The atoms condense by their elements' measured enthalpies of sublimation (CRC Handbook, 2000), and a compound forms from its elements in rev-vdW-DF2. It has no spin–orbit coupling, whose lowering of a heavy atom would put deposition further downhill. No rate or simulation uses it. Against the tabulated enthalpies of 12 reductions of gaseous halides and oxides by H₂, the mean absolute error was 0.46 eV (20% of the mean size) in ωB97M-V, 0.55 (23%) in ωB97M(2) and 0.35 (15%) in CCSD(T). So ωB97M-V missed our pass mark (0.5 eV and 15%). On the 26 reactions by which the slabs' methods were checked, the mean absolute error was 0.72 eV (21% of the mean size) in ωB97M-V, 0.85 (25%) in ωB97M(2) and 0.32 (9.4%) in CCSD(T). On the 3 that burn ligands, the mean absolute error was 1.68 eV (2.7% of the mean size) in ωB97M-V, 1.68 (2.7%) in ωB97M(2) and 0.32 (2.1%) in CCSD(T) (on the 1 that gave a value). No scored case had Rh or Ir. The double hybrid ωB97M(2) can break down on Ni and Co complexes: it gives 4.0 eV for Ni(CO)4 → Ni + 4 CO, over twice CCSD(T)'s 1.9. No scored case had Co.", "enthalpy_at_25_°C_eV": {"CCSD(T)": 5.17, "ωB97M-V": 5.37, "ωB97M(2)": 6.02}}}, "doses": [{"dose": "Ni(acac)2", "sum": "Ni(acac)2(g) + 2 Si* → NiSi2(s) + 2 CH2CCHCCH(g) + 3 H2(g) + 4 O*", "steps": [{"step": "Ni(acac)2(g) → Ni(acac)2*", "rev-vdW-DF2": [-3.76, 0.0, 3.7, 3.7, 3.6], "r²SCAN+rVV10": [-4.14, 0.0, 3.7, 3.7, 3.6], "optB88-vdW": [-3.74, 0.0, 3.7, 3.7, 3.6], "RPBE": [-1.7, 0.0, 3.7, 3.7, 3.6]}, {"step": "Ni(acac)2* → Ni(acac)* + acac*", "note": "Its top isn't a converged saddle, but is held where a learned potential's was.", "rev-vdW-DF2": [-1.42, 0.16, 10.4, 10.7, 10.9], "r²SCAN+rVV10": [-1.78, 0.14, 10.6, 10.9, 11.1], "optB88-vdW": [-1.31, 0.14, 10.6, 10.9, 11.1], "RPBE": [8.6, 9.2, 9.7], "log10_prefactor": 12.2}, {"step": "Ni(acac)* → Ni* + acac*", "note": "Its lowest proposed path had no saddle. Any further barrier is the height of a pose on that path over the lowest one.", "rev-vdW-DF2": [-1.33, 0.68, 6.9, 8.2, 9.2], "r²SCAN+rVV10": [-1.51, 0.69, 6.8, 8.2, 9.1], "optB88-vdW": [-1.33, 0.67, 6.9, 8.3, 9.2], "RPBE": [-1.31, 0.57, 8.0, 9.2, 10.0], "log10_prefactor": 14.2}, {"step": "acac* → CH3C(O)CHC(CH2)O* + H*", "times": "2", "rev-vdW-DF2": [0.0, 1.08, 2.6, 4.3, 5.6], "r²SCAN+rVV10": [-0.13, 1.7, 3.6, 5.0], "optB88-vdW": [0.02, 1.17, 1.7, 3.6, 5.0], "RPBE": [0.07, 1.28, 0.4, 2.6, 4.1], "bonds_at_the_saddle": "C–H 1.65 Å", "log10_prefactor": 13.9}, {"step": "CH3C(O)CHC(CH2)O* → CH2C(O)CHC(CH2)O* + H*", "times": "2", "rev-vdW-DF2": [0.03, 0.89, 4.6, 6.0, 7.0], "r²SCAN+rVV10": [-0.04, 0.92, 4.2, 5.7, 6.8], "optB88-vdW": [0.03, 0.97, 3.7, 5.3, 6.4], "RPBE": [0.19, 1.1, 2.3, 4.1, 5.4], "bonds_at_the_saddle": "C–H 1.60 Å", "log10_prefactor": 13.8}, {"step": "CH2C(O)CHC(CH2)O* → CH2CCHC(CH2)O* + O*", "times": "2", "rev-vdW-DF2": [-0.71, 1.42, -1.0, 1.5, 3.3], "r²SCAN+rVV10": [-0.78, 1.61, -3.0, -0.2, 1.9], "optB88-vdW": [-0.75, 1.45, -1.2, 1.3, 3.1], "RPBE": [-0.63, 1.51, -1.9, 0.7, 2.6], "bonds_at_the_saddle": "C–O 1.96 Å", "log10_prefactor": 14.0}, {"step": "CH2CCHC(CH2)O* → CH2CCHCCH2* + O*", "times": "2", "rev-vdW-DF2": [-0.92, 1.0, 3.0, 4.8, 6.0], "r²SCAN+rVV10": [-1.0, 1.4, 3.4, 4.9], "optB88-vdW": [-0.99, 1.01, 3.0, 4.8, 6.0], "RPBE": [-0.94, 1.03, 2.7, 4.6, 5.9], "bonds_at_the_saddle": "C–O 1.92 Å", "log10_prefactor": 13.6}, {"step": "CH2CCHCCH2* → CH2CCHCCH* + H*", "times": "2", "rev-vdW-DF2": [0.13, 1.28, 1.0, 3.1, 4.6], "r²SCAN+rVV10": [0.04, 1.29, 0.9, 3.0, 4.5], "optB88-vdW": [0.18, 1.31, 0.7, 2.9, 4.4], "RPBE": [0.19, 1.32, 0.6, 2.8, 4.4], "bonds_at_the_saddle": "C–H 1.88 Å", "log10_prefactor": 14.4}, {"step": "CH2CCHCCH* → CH2CCHCCH(g)", "times": "2", "rev-vdW-DF2": [4.48, 4.48, -26.2, -17.9, -12.2], "r²SCAN+rVV10": [5.05, 5.05, -32.2, -22.9, -16.4], "optB88-vdW": [4.28, 4.28, -24.1, -16.2, -10.7], "RPBE": [3.07, 3.07, -11.2, -5.6, -1.6], "log10_prefactor": 21.5}, {"step": "2 H* → H2*", "times": "3", "rev-vdW-DF2": [0.8, 1.15, 1.7, 3.8, 5.2], "r²SCAN+rVV10": [1.01, 1.35, -0.4, 2.0, 3.7], "optB88-vdW": [0.84, 1.24, 0.8, 3.0, 4.6], "RPBE": [0.77, 1.17, 1.5, 3.6, 5.1], "bonds_at_the_saddle": "H–H 1.38 Å", "log10_prefactor": 13.9}, {"step": "H2* → H2(g)", "times": "3", "rev-vdW-DF2": [0.1, 0.1, 13.0, 13.1, 13.1], "r²SCAN+rVV10": [0.2, 0.2, 13.0, 13.1, 13.1], "optB88-vdW": [0.05, 0.05, 13.0, 13.1, 13.1], "RPBE": [-0.11, 0.0, 13.0, 13.1, 13.1], "log10_prefactor": 13.9}, {"step": "Ni* → Ni(s)", "reaction_energy_eV": {"rev-vdW-DF2": 0.43, "optB88-vdW": 0.39, "RPBE": 0.47}}, {"step": "1/2 Ni(s) + Si* → 1/2 NiSi2(s)", "times": "2", "reaction_energy_eV": {"rev-vdW-DF2": -0.22, "r²SCAN+rVV10": -0.22, "optB88-vdW": -0.22, "RPBE": -0.21}}]}, {"dose": "SiH4", "sum": "2 SiH4(g) → 4 H2(g) + 2 Si*", "steps": [{"step": "SiH4(g) → SiH4*", "times": "2", "rev-vdW-DF2": [-0.81, 0.0, 5.2, 5.1, 5.1], "r²SCAN+rVV10": [-0.99, 0.0, 5.2, 5.1, 5.1], "optB88-vdW": [-0.69, 0.0, 5.2, 5.1, 5.1], "RPBE": [-0.23, 0.0, 4.2, 3.9, 3.8]}, {"step": "SiH4* → SiH3* + H*", "times": "2", "rev-vdW-DF2": [-0.53, 0.13, 12.1, 12.3, 12.4], "r²SCAN+rVV10": [-0.65, 0.18, 11.6, 11.9, 12.1], "optB88-vdW": [-0.56, 0.14, 12.0, 12.2, 12.4], "RPBE": [-0.51, 0.16, 11.8, 12.0, 12.2], "bonds_at_the_saddle": "Si–H 2.22 Å", "log10_prefactor": 13.5}, {"step": "SiH3* → SiH2* + H*", "times": "2", "rev-vdW-DF2": [-0.71, 8.7, 9.4, 9.8], "r²SCAN+rVV10": [-0.95, 0.38, 9.1, 9.7, 10.1], "optB88-vdW": [-0.67, 0.48, 8.0, 8.8, 9.3], "RPBE": [-0.66, 0.47, 8.0, 8.8, 9.4], "bonds_at_the_saddle": "Si–H 2.10 Å", "log10_prefactor": 13.0}, {"step": "SiH2* → SiH* + H*", "times": "2", "rev-vdW-DF2": [-0.16, 0.15, 11.5, 11.7, 11.9], "r²SCAN+rVV10": [-0.13, 0.18, 11.1, 11.4, 11.6], "optB88-vdW": [-0.15, 0.17, 11.3, 11.5, 11.7], "RPBE": [-0.17, 0.16, 11.4, 11.6, 11.8], "bonds_at_the_saddle": "Si–H 1.89 Å", "log10_prefactor": 13.0}, {"step": "SiH* → Si* + H*", "times": "2", "rev-vdW-DF2": [-0.1, 0.12, 11.7, 11.8, 12.0], "r²SCAN+rVV10": [-0.2, 0.1, 11.9, 12.0, 12.1], "optB88-vdW": [-0.05, 0.16, 11.3, 11.5, 11.7], "RPBE": [-0.04, 0.22, 10.6, 10.9, 11.2], "bonds_at_the_saddle": "Si–H 1.96 Å", "log10_prefactor": 12.9}, {"step": "2 H* → H2*", "times": "4", "values": "as above"}, {"step": "H2* → H2(g)", "times": "4", "values": "as above"}]}, {"dose": "H2", "sum": "4 H2(g) + 4 O* → 4 H2O(g)", "steps": [{"step": "H2(g) → H2*", "times": "4", "rev-vdW-DF2": [-0.1, 0.0, 4.6, 4.6, 4.6], "r²SCAN+rVV10": [-0.2, 0.0, 5.6, 5.4, 5.3], "optB88-vdW": [-0.05, 0.0, 4.1, 4.2, 4.3], "RPBE": [0.11, 0.11, 2.4, 2.8, 3.1]}, {"step": "H2* → 2 H*", "times": "4", "rev-vdW-DF2": [-0.8, 0.35, 9.9, 10.4, 10.8], "r²SCAN+rVV10": [-1.01, 0.33, 10.0, 10.5, 10.8], "optB88-vdW": [-0.84, 0.4, 9.4, 10.0, 10.4], "RPBE": [-0.77, 0.39, 9.4, 10.0, 10.4], "bonds_at_the_saddle": "H–H 1.38 Å", "log10_prefactor": 13.5}, {"step": "H* + O* → OH*", "times": "4", "rev-vdW-DF2": [0.49, 1.49, -1.9, 0.8, 2.6], "r²SCAN+rVV10": [0.55, 1.73, -4.4, -1.3, 0.9], "optB88-vdW": [0.56, 1.6, -3.0, -0.1, 1.9], "RPBE": [0.38, 1.53, -2.3, 0.5, 2.4], "bonds_at_the_saddle": "O–H 1.37 Å", "log10_prefactor": 13.9}, {"step": "OH* + H* → H2O*", "times": "4", "rev-vdW-DF2": [1.04, 1.2, 0.4, 2.6, 4.1], "r²SCAN+rVV10": [1.22, 1.34, -1.1, 1.3, 3.0], "optB88-vdW": [1.28, -0.4, 1.9, 3.5], "RPBE": [1.02, 1.21, 0.3, 2.4, 4.0], "bonds_at_the_saddle": "O–H 1.23 Å", "log10_prefactor": 13.1}, {"step": "H2O* → H2O(g)", "times": "4", "rev-vdW-DF2": [0.6, 0.6, 9.9, 10.9, 11.6], "r²SCAN+rVV10": [0.77, 0.77, 8.1, 9.4, 10.3], "optB88-vdW": [0.57, 0.57, 10.3, 11.2, 11.8], "RPBE": [0.15, 0.15, 13.0, 13.1, 13.1], "log10_prefactor": 16.2}]}]}, "competing_reactions": {"fastest_steps_of_each_reactant_and_ligand": {"Ni(acac)2*": [{"step": "Ni(acac)2* → Ni(acac)* + acac*", "values": "as above"}, {"step": "Ni(acac)2* → Ni(CH3C(O)CHC(CH2)O)(acac)* + H*", "rev-vdW-DF2": [-0.51, 3.6, 5.3, 6.6], "r²SCAN+rVV10": [-0.7, 1.11, 3.1, 4.9, 6.2], "optB88-vdW": [-0.53, 1.02, 4.0, 5.7, 6.9], "RPBE": [-0.53, 1.03, 3.9, 5.6, 6.8], "bonds_at_the_saddle": "C–H 1.53 Å", "log10_prefactor": 14.6}, {"step": "Ni(acac)2* + H* → Ni(acac)* + Hacac*", "note": "Its top isn't a converged saddle, but is held where a learned potential's was.", "rev-vdW-DF2": [-0.47, 1.3, 3.3, 4.6], "r²SCAN+rVV10": [-0.65, 1.32, -0.7, 1.6, 3.2], "optB88-vdW": [-0.29, 1.22, 0.3, 2.5, 4.0], "RPBE": [0.55, 1.0, 3.0, 4.4], "log10_prefactor": 13.2}, {"step": "Ni(acac)2* → Ni(acac)2(g)", "rev-vdW-DF2": [3.76, 3.76, -20.8, -13.8, -9.0], "r²SCAN+rVV10": [4.14, 4.14, -24.8, -17.1, -11.8], "optB88-vdW": [3.74, 3.74, -20.6, -13.6, -8.8], "RPBE": [1.7, 1.7, 1.2, 4.3, 6.5], "log10_prefactor": 19.2}], "SiH4*": [{"step": "SiH4* → SiH3* + H*", "values": "as above"}, {"step": "SiH4* → SiH4(g)", "rev-vdW-DF2": [0.81, 0.81, 7.8, 9.2, 10.1], "r²SCAN+rVV10": [0.99, 0.99, 5.8, 7.6, 8.8], "optB88-vdW": [0.69, 0.69, 9.0, 10.2, 11.0], "RPBE": [0.23, 0.23, 13.0, 13.1, 13.1], "log10_prefactor": 16.2}], "H2*": [{"step": "H2* → H2(g)", "values": "as above"}, {"step": "H2* → 2 H*", "values": "as above"}], "acac*": [{"step": "acac* → CH3C(O)CHC(CH2)O* + H*", "values": "as above"}]}, "the_precursor_alone": {"about": "One dose and purge of the precursor on the clean face at 400 °C, in rev-vdW-DF2's simulation.", "gases_given_off_less_taken_up_per_nm2": {"H2(g)": 4.1, "Ni(acac)2(g)": -2.7, "C2H2(g)": 1.4, "CH2CCHCCH(g)": 0.88, "CH2CHCHCCH2(g)": 0.78}, "left_on_each_nm2": {"O*": 6.7, "SiOC(CH3)(CHC(CH3)(O))*": 1.9, "CH2CCHCCH*": 0.9, "Si*": 0.58, "Ni*": 0.58, "CH2CCHC*": 0.18}, "doubt": "For its gases to leave at 400 °C, the model's crowding has to weaken their binding: CH2CCHCCH's by at least 1.5 eV. On a real face they may stay, or react in another way.", "one_of_its_routes": "5 NiSi(s) + Ni(acac)2(g) → 3 Ni2Si(s) + 2 SiOC(CH3)(CHC(CH3)(O))*", "steps": [{"step": "Ni(acac)2(g) → Ni(acac)2*", "values": "as above"}, {"step": "Ni(acac)2* → Ni(acac)* + acac*", "values": "as above"}, {"step": "Ni(acac)* → Ni* + acac*", "values": "as above"}, {"step": "Ni* → Ni(s)", "values": "as above"}, {"step": "SiHOC(CH3)(CHC(CH3)(O))* → SiOC(CH3)(CHC(CH3)(O))* + H*", "times": "2", "rev-vdW-DF2": [-0.24, 0.38, 9.6, 10.3, 10.8], "r²SCAN+rVV10": [-0.28, 0.51, 8.3, 9.2, 9.8], "optB88-vdW": [-0.22, 0.44, 9.0, 9.8, 10.3], "RPBE": [0.23, 11.3, 11.7, 11.9], "bonds_at_the_saddle": "Si–H 2.48 Å", "log10_prefactor": 13.7}, {"step": "acac* + SiH* → SiHOC(CH3)(CHC(CH3)(O))*", "times": "2", "rev-vdW-DF2": [0.66, 0.71, 5.4, 6.7, 7.7], "r²SCAN+rVV10": [0.78, 0.86, 3.9, 5.5, 6.6], "optB88-vdW": [0.57, 0.63, 6.3, 7.4, 8.3], "RPBE": [0.67, 0.74, 5.1, 6.5, 7.5], "bonds_at_the_saddle": "O–Si 2.32 Å", "log10_prefactor": 13.0}, {"step": "2 NiSi(s) → Ni2Si(s) + Si*", "times": "3", "reaction_energy_eV": {"rev-vdW-DF2": 0.1, "r²SCAN+rVV10": 0.01, "optB88-vdW": 0.14, "RPBE": 0.05}}, {"step": "Ni(s) + Si* → NiSi(s)", "reaction_energy_eV": {"rev-vdW-DF2": -0.71, "r²SCAN+rVV10": -0.65, "optB88-vdW": -0.7, "RPBE": -0.67}}, {"step": "Si* + H* → SiH*", "times": "2", "rev-vdW-DF2": [0.1, 0.22, 10.6, 11.0, 11.2], "r²SCAN+rVV10": [0.2, 0.3, 9.8, 10.3, 10.7], "optB88-vdW": [0.05, 0.21, 10.7, 11.1, 11.3], "RPBE": [0.04, 0.26, 10.2, 10.6, 10.9], "bonds_at_the_saddle": "Si–H 1.96 Å", "log10_prefactor": 12.9}]}, "by_thermodynamics": {"about": "Each reactant's most favourable overall reaction by itself or with the film, whatever its rate, among the calculated solids and this network's gases, by rev-vdW-DF2's free energy at 300 °C.", "Ni(acac)2": {"reaction": "25 NiSi(s) + Ni(acac)2(g) → 13 Ni2Si(s) + 2 SiO2(s) + 10 SiC(s) + 7 H2(g)", "electronic energy, and free energy at 200, 300 and 400 °C with each gas at 1 bar, in eV": {"rev-vdW-DF2": [-10.33, -14.33, -14.87, -15.39], "r²SCAN+rVV10": [-12.26, -16.26, -16.8, -17.32], "optB88-vdW": [-11.49, -15.49, -16.03, -16.55], "RPBE": [-6.59, -10.59, -11.13, -11.65]}, "agreement": "The functionals agree on the sign at 300 °C, where they differ by up to 5.67 eV, or 39% of its mean size."}, "SiH4": {"reaction": "NiSi(s) + SiH4(g) → NiSi2(s) + 2 H2(g)", "electronic energy, and free energy at 200, 300 and 400 °C with each gas at 1 bar, in eV": {"rev-vdW-DF2": [-0.23, -0.75, -0.85, -0.95], "r²SCAN+rVV10": [-0.29, -0.81, -0.91, -1.01], "optB88-vdW": [-0.08, -0.61, -0.7, -0.8], "RPBE": [-0.02, -0.54, -0.64, -0.74]}, "agreement": "The functionals agree on the sign at 300 °C, where they differ by up to 0.27 eV, or 35% of its mean size."}, "H2": "none"}, "decomposition_in_the_gas": {"method": "Single points in Gaussian bases in our DFT code, on PBE0-D3(BJ) structures, for the single steps that a search with the learned potential OrbMol-v2 found likeliest. Saddles have transition-state theory's rates, and bonds that break without one a ceiling, from rejoining at every collision. The rates are for 10 Pa of the vapour in 100 Pa of N2, and are forward ones alone, so less is lost where the products rejoin. Surfaces, chains and routes of several steps aren't counted, and can be far faster. Against 5 measured rates of silanes' and aluminium alkyls' eliminations at high pressure, the rates were off by a mean factor of 18.1 in ωB97M-V, 19.8 in PBE0-D3(BJ) and 86.0 in r²SCAN-D4. As free-energy barriers, in ωB97M-V, 8 differences between them of over 0.2 eV (0.68 on average) were 29% off, and 100% had the right sign. So ωB97M-V missed our pass mark (tenfold, with differences under 50% off and 85% right in sign). No transition metal's rate was checked, nor the slowing at low pressure. These rates aren't in the simulation.", "Ni(acac)2": {"fastest_at_400_°C": "Ni(acac)2 → Ni(acac)(CH3) + CH3C(O)CHCO", "doubts": ["Some of these results are doubtful; see the notes after them."], "log10 of a ceiling on the calculated channels' forward rate per second at 200, 300 and 400 °C": {"ωB97M-V": [-10.2, -6.0, -3.0], "PBE0-D3(BJ)": [-9.4, -5.3, -2.4], "r²SCAN-D4": [-10.0, -4.3, -0.3], "ωB97M(2)": [-12.4, -6.2, -1.9], "CCSD(T)": [-10.5, -4.7, -0.6]}, "notes_on_the_results": {"doubts": ["The fastest channel, Ni(acac)2 → Ni(acac)(CH3) + CH3C(O)CHCO, needs a change of spin, so its real rate may be lower by many powers of ten.", "ωB97M-V's barrier of Ni(acac)2 → Ni(acac)(CH3) + CH3C(O)CHCO is 31 kJ/mol above CCSD(T)'s 192 (both electronic), so the main value is unsure."]}}, "SiH4": {"fastest_at_400_°C": "SiH4 → SiH2 + H2", "doubts": ["This molecule is one of the check's. At 837 °C and high pressure, ωB97M-V's rate for single molecules is 7.4 times too slow."], "log10 of the calculated channels' forward rate per second at 200, 300 and 400 °C": {"ωB97M-V": [-13.9, -9.4, -6.3], "PBE0-D3(BJ)": [-14.8, -10.2, -6.9], "r²SCAN-D4": [-15.2, -10.5, -7.2], "ωB97M(2)": [-14.9, -10.2, -7.0], "CCSD(T)": [-14.4, -9.8, -6.7]}}, "H2": {"fastest_at_400_°C": "H2 → 2 H", "log10 of a ceiling on the calculated channels' forward rate per second at 200, 300 and 400 °C": {"ωB97M-V": [-39.8, -31.6, -25.8], "PBE0-D3(BJ)": [-38.0, -30.1, -24.5], "r²SCAN-D4": [-39.4, -31.3, -25.6], "ωB97M(2)": [-39.8, -31.6, -25.8], "CCSD(T)": [-40.2, -31.9, -26.1]}}}}, "simulated_growth": {"about": "Simulated every 25 °C. Growth is the metal's atoms a nm² in the last cycle, and counts from 0.15. It's unlimited, as in chemical vapour deposition, if it's over 30 or if a dose of the precursor by itself still deposits over a quarter as much after 200 to 1,900 s of it, on the shared steps, which lack any traps or routes that this cycle's add. That deposit may then still be changing, by tenfold or more. What one reactant deposits otherwise is named at about that share, and etching is a net loss of the metal. Such rates assume an endless supply of gas. Self-limited growth needn't be saturated, since the cycle may clear the residues that stop a reactant by itself. A window is where growth is self-limited, the metal's share of the deposit is within 9 at.% of the film's, the precursor doesn't go on depositing with its residues, and no foreign solid is named. One is named only if it's favoured at the end of every dose (in unlimited growth, of the precursor's), among the elements and the incomplete set of compounds, nearly all binary, that were calculated. The face also has to hold over one atom a nm² of each of its foreign elements, even if only in whole ligands, so a solid may be favoured within a window too. Of several, the one that gains most for each of its atoms is named, though another may be more stable. Wherever growth passed those tests as self-limited, up to five cycles were also run with the precursor's dose 100 times as long, and likewise with that of any co-reactant with Al or Zn. The precursor's part of a deposit is its metal, and that co-reactant's is all the rest. Unless that part was then under 4.5 atoms a nm², or under 7.5 times the usual growth, whole runs followed with the dose 10 and 100 times as long, and one that swings gives its mean. A rise from one length to the next is steep if each usual dose's length adds over 0.15 atoms a nm², and over a quarter of the usual growth. Growth doesn't count as self-limited where that part passes 45 atoms a nm² (80 for the precursor on a metal, with a co-reactant of Si or B, or with one of Al or Zn where the precursor alone deposits under 0.15) with or after a steep rise, even if it then levels off. Where the hundredfold dose gave under 45, but over 13.5 and over 22.5 times the usual growth, a dose 1,000 times as long was run too, which counts only if its own rise is steep. All those runs start from the clean face, which a longer dose can poison sooner, so a rise can be missed. The amounts are given up to 400 °C, and not for the further runs. All four functionals put every checked deposition from a halide, a carbonyl or RuO4 too far uphill, by about half of its enthalpy's mean size, so a lack of growth, or etching, may be false even where they agree.", "doubt": "As the precursor lands, a ligand already lets go of much of its hold on the metal, so its binding includes that, and its first barriers aren't those of the whole molecule. Whether a search finds such a form is partly chance, and can make similar precursors' binding differ by over 2 eV. The precursor's carbon has no sink in the model's main runs, so any that stays shuts the face, and limits the growth by assumption. A lack of deposition by the precursor alone, or a window's upper end, is therefore no sign that it's stable. In the other limit, if its carbon can also become graphite with no barrier, which may be too easy, the precursor alone still stops up to 650 °C in rev-vdW-DF2. Other residues, or fragments that don't reach bare C, can still shut the face, so that is no sign of stability either. Near or below the simulated amounts of O*, DFT's layers rebuild the face or react, so their saturation is unsure, and a real face may go on reacting.", "rev-vdW-DF2": {"outcomes": {"50 to 375 °C": "no growth of NiSi, with solid SiO2 favoured", "400 to 650 °C": "self-limited growth, off the film's composition, with solid SiO2 favoured"}, "°C": [100, 150, 200, 250, 300, 350, 400], "Ni in a cycle": [0.014, 0.025, 0.0075, 0, 0.0095, 0.048, 0.18], "Si in a cycle": [0.028, 0.05, 0.015, 0.0086, 0.019, 0.096, 0.36], "Ni from the precursor alone, with no sink for its carbon": [0, 0, 0, 0, 0, 0, 0], "Ni from the precursor alone, if its residues can form solids, and its carbon graphite, with no barrier": [0, 0, 0, 0, 0, 0, 0], "still_changing_in_the_last_cycle": "175 to 225 °C", "C left in broken ligands by its first dose": [23, 23, 23, 21, 21, 20], "at_375_°C_where_the_cycles_give_no_growth": {"left_on_each_nm2": {"O*": 9.7}, "most_limiting_step": "OH* + H* → H2O*, in the dose and purge of H2. Its barrier on the bare face is 1.20 eV. Made ten times faster both ways, it raises the growth a few cycles later from 0.094 to 0.16, the most of 31 tried that pile up no residue. Over the last 20 of 200 more cycles the mean growth is 0.16 with that haste, and 0.094 without."}}, "r²SCAN+rVV10": {"outcomes": {"50 to 75 °C": "self-limited growth, off the film's composition, with solid SiO2 favoured", "100 to 450 °C": "no growth of NiSi, with solid SiO2 favoured", "475 to 650 °C": "self-limited growth, off the film's composition, with solid SiO2 favoured"}, "°C": [100, 150, 200, 250, 300, 350, 400], "Ni in a cycle": [0, 0.0098, 0.024, 0.0085, 0.0096, 0.011, 0.026], "Si in a cycle": [0.0065, 0.019, 0.048, 0.017, 0.019, 0.022, 0.051], "Ni from the precursor alone, with no sink for its carbon": [0, 0, 0, 0, 0, 0, 0.0095], "Ni from the precursor alone, if its residues can form solids, and its carbon graphite, with no barrier": [0, 0, 0, 0, 0, 0, 0], "still_changing_in_the_last_cycle": "200 to 250 °C", "C left in broken ligands by its first dose": [23, 23, 23, 22, 21, 20]}, "optB88-vdW": {"outcomes": {"50 to 500 °C": "no growth of NiSi, with solid SiO2 favoured", "525 to 650 °C": "self-limited growth, off the film's composition, with solid SiO2 favoured"}, "°C": [100, 150, 200, 250, 300, 350, 400], "Ni in a cycle": [0.0093, 0.0076, 0, 0, 0, 0, 0.0052], "Si in a cycle": [0.019, 0.015, 0, 0, 0, 0, 0.01], "Ni from the precursor alone, with no sink for its carbon": [0, 0, 0, 0, 0, 0, 0], "Ni from the precursor alone, if its residues can form solids, and its carbon graphite, with no barrier": [0, 0, 0, 0, 0, 0, 0], "still_changing_in_the_last_cycle": "150 to 250 °C", "earlier_cycles_that_did_grow_where_the_last_doesn't,_if_ten_or_more": {"75 °C": 18}, "C left in broken ligands by its first dose": [23, 23, 20, 20, 18, 11], "at_400_°C_where_the_cycles_give_no_growth": {"left_on_each_nm2": {"O*": 10}, "most_limiting_step": "OH* + H* → H2O*, in the dose and purge of H2. Its barrier on the bare face is 1.28 eV. Made ten times faster both ways, it raises the growth a few cycles later from 0.0052 to 0.038, the most of 21 tried that pile up no residue. Over the last 20 of 200 more cycles the mean growth is 0.038 with that haste, and 0.0052 without."}}, "RPBE": {"°C": [100, 150, 200, 250, 300, 350, 400], "Ni in a cycle": [0.01, 0.026, 0, 0, 0, 0.016, 0.048], "Si in a cycle": [0.02, 0.053, 0, 0, 0.0084, 0.032], "Ni from the precursor alone, with no sink for its carbon": [0, 0.0073, 0, 0, 0, 0, 0], "Ni from the precursor alone, if its residues can form solids, and its carbon graphite, with no barrier": [0, 0.0073, 0, 0, 0, 0, 0], "still_changing_in_the_last_cycle": "50 and 150 to 175 °C", "C left in broken ligands by its first dose": [12, 18, 0], "at_400_°C_where_the_cycles_give_no_growth": {"most_limiting_step": "OH* + H* → H2O*, in the dose and purge of H2. Its barrier on the bare face is 1.21 eV. Made ten times faster both ways, it raises the growth a few cycles later from 0.048 to 0.2, the most of 18 tried that pile up no residue. Over the last 20 of 200 more cycles the mean growth is 0.2 with that haste, and 0.048 without."}}, "rev-vdW-DF2, if every adsorbate crowds every other": {"50 °C": "no growth of NiSi, with solid SiO2 favoured", "75 °C": "self-limited growth, off the film's composition, with solid SiO2 favoured", "100 to 125 °C": "self-limited growth, off the film's composition", "150 to 175 °C": "no growth of NiSi", "200 to 475 °C": "no growth of NiSi, with solid SiO2 favoured", "500 to 650 °C": "no growth of NiSi"}}, "one_simulated_cycle": {"about": "Cycle 17 of rev-vdW-DF2's simulation at 400 °C, on each nm². Only the largest amounts are given.", "doses": [{"dose": "Ni(acac)2", "gases_given_off_less_taken_up": {"H2(g)": 0.56, "CH2CCHCCH(g)": 0.19, "Ni(acac)2(g)": -0.18, "C2H2(g)": 0.12, "CH2CHCHCCH2(g)": 0.028, "CO(g)": 0.0086}, "left_after_its_purge": {"Si*": 15, "O*": 10, "C2*": 0.076}, "change_in_solids": {"NiSi2(s)": 0.18}}, {"dose": "SiH4", "gases_given_off_less_taken_up": {"H2(g)": 0.72, "SiH4(g)": -0.36, "CO(g)": 0.045, "C2H2(g)": 0.037, "C2H4(g)": 0.026}, "left_after_its_purge": {"Si*": 16, "O*": 10, "C2*": 0.13}, "change_in_solids": {}}, {"dose": "H2", "gases_given_off_less_taken_up": {"H2(g)": -0.92, "H2O(g)": 0.66, "C2H4(g)": 0.13}, "left_after_its_purge": {"Si*": 16, "O*": 9.3}, "change_in_solids": {}}]}, "simulated_window_up_to_400_°C": {"rev-vdW-DF2": "none", "r²SCAN+rVV10": "none", "optB88-vdW": "none", "RPBE": "none", "agreement": "No functional has one.", "rev-vdW-DF2, if every adsorbate crowds every other": "none", "self-limited growth, without the window's other conditions": {"rev-vdW-DF2": "400 °C", "r²SCAN+rVV10": "50 to 75 °C", "optB88-vdW": "none", "RPBE": "none"}}}